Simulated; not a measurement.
{"formula": "PdCrO2", "space_group": "R-3m", "property": "formation and cohesive energy", "units": {"formation energy": "eV per atom", "cohesive energy": "eV per atom"}, "notes": ["These energies are for 0 K, without zero-point motion, and without spin–orbit coupling unless their method names it.", "The starting structure is a calculated one from the Materials Project, with 4 atoms in the primitive cell.", "The ground states with a U are in r²SCAN+U (U = 1 eV on Cr) and PBE+U (U = 2.8 eV on Cr).", "Each ground state has the lowest of a few collinear magnetic orders, which needn't be the real crystal's.", "A method without structure_from relaxed the crystal itself. Its time sums all of its runs on this crystal, with any search of magnetic orders. A method with structure_from starts from that ground state, whose runs its time leaves out, and so does one with relaxed_again_from, which then relaxes the crystal by its own method. Runs on elements and free atoms, which many crystals share, are mostly left out too. Machines differ, so like runs' times can differ severalfold. K-points are counted before symmetry."], "notes_on_several_methods": [{"methods": ["LDA", "BLYP", "PBE", "PBEsol", "revPBE", "RPBE", "BEEF-vdW", "optB86b-vdW", "optB88-vdW", "PBE+D3", "rev-vdW-DF2", "revPBE+D3", "rVV10", "vdW-DF-cx", "vdW-DF2", "vdW-DF3-opt2", "LAK", "MS2", "revTPSS", "r²SCAN", "r²SCAN+D3", "r²SCAN+D4", "r²SCAN+rVV10", "SCAN"], "note": "The ground state's runs didn't search the filling of the open d or f shell, so a state of lower energy, perhaps with a gap, may have been missed."}], "calculated": {"the local density approximation": [{"method": "LDA", "program": "our DFT code", "notes": ["Its PAW files were made for PBE, and in tests two programs' LDA formation energies typically differed by 0.01 eV per atom, and by 0.02 in oxides."], "values": {"formation energy": -1.568}, "magnetic_order": "antiferromagnetic", "vCPU_hours": 1.4, "longest_run": "Our DFT code, LDA single point with band energies (16 atoms, 1,568 k-points, bands at 387 k-points, spin-polarised): 34 s on 16 vCPUs (AMD EPYC)"}], "GGAs": [{"method": "BLYP", "program": "our DFT code", "values": {"formation energy": -1.506}, "magnetic_order": "antiferromagnetic", "vCPU_hours": 1.5, "longest_run": "Our DFT code, BLYP single point with band energies (16 atoms, 1,568 k-points, bands at 348 k-points, spin-polarised): 63 s on 16 vCPUs (AMD EPYC)", "notes_on_the_results": {"notes": ["Its formation energy is from fcc Pd (space group Fm-3m, ferromagnetic in BLYP, unlike the real metal), antiferromagnetic bcc Cr (space group Im-3m) and O₂ molecules."]}}, {"method": "PBE", "program": "our DFT code", "values": {"formation energy": -1.368}, "magnetic_order": "antiferromagnetic", "vCPU_hours": 1.5, "longest_run": "Our DFT code, PBE single point with band energies (16 atoms, 1,568 k-points, bands at 344 k-points, spin-polarised): 62 s on 16 vCPUs (AMD EPYC)"}, {"method": "PBEsol", "program": "our DFT code", "values": {"formation energy": -1.398}, "magnetic_order": "antiferromagnetic", "vCPU_hours": 0.87, "longest_run": "Our DFT code, PBEsol single point (16 atoms, 1,568 k-points, spin-polarised): 39 s on 16 vCPUs (AMD EPYC)"}, {"method": "revPBE", "program": "our DFT code", "values": {"formation energy": -1.259}, "magnetic_order": "antiferromagnetic", "vCPU_hours": 1.7, "longest_run": "Our DFT code, revPBE single point (16 atoms, 1,568 k-points, spin-polarised): 2.2 min on 16 vCPUs (Intel Xeon)", "notes_on_the_results": {"notes": ["Its formation energy is from fcc Pd (space group Fm-3m, ferromagnetic in revPBE, unlike the real metal), antiferromagnetic bcc Cr (space group Im-3m) and O₂ molecules."]}}, {"method": "RPBE", "program": "our DFT code", "values": {"formation energy": -1.256}, "magnetic_order": "antiferromagnetic", "vCPU_hours": 2.3, "longest_run": "Our DFT code, RPBE relaxation (16 atoms, 1,568 k-points, spin-polarised, 5 steps): 3.4 min on 16 vCPUs (Intel Xeon)", "notes_on_the_results": {"notes": ["Its formation energy is from fcc Pd (space group Fm-3m, ferromagnetic in RPBE, unlike the real metal), antiferromagnetic bcc Cr (space group Im-3m) and O₂ molecules."]}}], "GGAs with dispersion forces": [{"method": "BEEF-vdW", "program": "VASP 6.6.1", "values": {"formation energy": -1.408}, "magnetic_order": "antiferromagnetic", "notes_on_the_results": {"notes": ["Its formation energy is from fcc Pd (space group Fm-3m, ferromagnetic in BEEF-vdW, unlike the real metal), antiferromagnetic bcc Cr (space group Im-3m) and O₂ molecules."]}}, {"method": "optB86b-vdW", "program": "VASP 6.6.1", "values": {"formation energy": -1.503}, "magnetic_order": "antiferromagnetic", "notes_on_the_results": {"notes": ["Its formation energy is from fcc Pd (space group Fm-3m, ferromagnetic in optB86b-vdW, unlike the real metal), antiferromagnetic bcc Cr (space group Im-3m) and O₂ molecules."]}}, {"method": "optB88-vdW", "program": "VASP 6.6.1", "values": {"formation energy": -1.592}, "magnetic_order": "antiferromagnetic", "notes_on_the_results": {"notes": ["Its formation energy is from fcc Pd (space group Fm-3m, ferromagnetic in optB88-vdW, unlike the real metal), antiferromagnetic bcc Cr (space group Im-3m) and O₂ molecules."]}}, {"method": "PBE+D3", "program": "our DFT code", "values": {"formation energy": -1.364}, "magnetic_order": "antiferromagnetic", "vCPU_hours": 1.2, "longest_run": "Our DFT code, PBE+D3 single point with band energies (16 atoms, 1,568 k-points, bands at 344 k-points, spin-polarised): 52 s on 16 vCPUs (AMD EPYC)"}, {"method": "rev-vdW-DF2", "program": "VASP 6.6.1", "values": {"formation energy": -1.493}, "magnetic_order": "antiferromagnetic", "notes_on_the_results": {"notes": ["Its formation energy is from fcc Pd (space group Fm-3m, ferromagnetic in rev-vdW-DF2, unlike the real metal), antiferromagnetic bcc Cr (space group Im-3m) and O₂ molecules."]}}, {"method": "revPBE+D3", "program": "our DFT code", "values": {"formation energy": -1.261}, "magnetic_order": "antiferromagnetic", "vCPU_hours": 1.1, "longest_run": "Our DFT code, revPBE+D3 single point with band energies (16 atoms, 1,568 k-points, bands at 344 k-points, spin-polarised): 59 s on 16 vCPUs (AMD EPYC)"}, {"method": "rVV10", "program": "VASP 6.6.1", "values": {"formation energy": -1.545}, "magnetic_order": "antiferromagnetic", "notes_on_the_results": {"notes": ["Its formation energy is from fcc Pd (space group Fm-3m, ferromagnetic in rVV10, unlike the real metal), antiferromagnetic bcc Cr (space group Im-3m) and O₂ molecules."]}}, {"method": "vdW-DF-cx", "program": "VASP 6.6.1", "values": {"formation energy": -1.446}, "magnetic_order": "antiferromagnetic"}, {"method": "vdW-DF2", "program": "VASP 6.6.1", "values": {"formation energy": -1.682}, "magnetic_order": "antiferromagnetic", "notes_on_the_results": {"notes": ["Its formation energy is from fcc Pd (space group Fm-3m, ferromagnetic in vdW-DF2, unlike the real metal), antiferromagnetic bcc Cr (space group Im-3m) and O₂ molecules."]}}, {"method": "vdW-DF3-opt2", "program": "VASP 6.6.1", "values": {"formation energy": -1.52}, "magnetic_order": "antiferromagnetic", "notes_on_the_results": {"notes": ["Its formation energy is from fcc Pd (space group Fm-3m, ferromagnetic in vdW-DF3-opt2, unlike the real metal), antiferromagnetic bcc Cr (space group Im-3m) and O₂ molecules."]}}], "meta-GGAs": [{"method": "LAK", "program": "VASP 6.6.1", "values": {"formation energy": -1.809}, "magnetic_order": "antiferromagnetic", "notes_on_the_results": {"notes": ["Its formation energy is from fcc Pd (space group Fm-3m, ferromagnetic in LAK, unlike the real metal), antiferromagnetic bcc Cr (space group Im-3m) and O₂ molecules."]}}, {"method": "MS2", "program": "VASP 6.6.1", "notes": ["In our tests on magnetic metals, MS2's runs in VASP on one structure settled in states up to 0.17 eV per atom apart."], "values": {"formation energy": -1.633}, "magnetic_order": "antiferromagnetic", "notes_on_the_results": {"notes": ["Its formation energy is from fcc Pd (space group Fm-3m, ferromagnetic in MS2, unlike the real metal), antiferromagnetic bcc Cr (space group Im-3m) and O₂ molecules."]}}, {"method": "revTPSS", "program": "VASP 6.6.1", "notes": ["In our tests this functional took one or more elements, which it isn't run on, to energies that seem too low by over 0.1 eV per atom. A compound could do the same."], "values": {"formation energy": -1.379}, "magnetic_order": "antiferromagnetic", "notes_on_the_results": {"notes": ["Its formation energy is from fcc Pd (space group Fm-3m, ferromagnetic in revTPSS, unlike the real metal), antiferromagnetic bcc Cr (space group Im-3m) and O₂ molecules."]}}, {"method": "r²SCAN", "program": "our DFT code", "values": {"formation energy": -1.692, "cohesive energy": 5.01}, "magnetic_order": "antiferromagnetic", "vCPU_hours": 1.1, "H100_GPU_hours": 0.0027, "longest_run": "Our DFT code, r²SCAN relaxation (16 atoms, 1,568 k-points, spin-polarised, 5 steps): 1.7 min on 16 vCPUs (Intel Xeon)", "notes_on_the_results": {"notes": ["Its formation energy is from fcc Pd (space group Fm-3m, ferromagnetic in r²SCAN, unlike the real metal; the moments lower it by about 10 meV per atom), antiferromagnetic bcc Cr (space group Im-3m) and O₂ molecules."]}}, {"method": "r²SCAN", "program": "VASP 6.6.1", "values": {"formation energy": -1.705, "cohesive energy": 5.0}, "magnetic_order": "antiferromagnetic", "notes_on_the_results": {"notes": ["Its formation energy is from fcc Pd (space group Fm-3m, ferromagnetic in r²SCAN, unlike the real metal; the moments lower it by about 10 meV per atom), antiferromagnetic bcc Cr (space group Im-3m) and O₂ molecules."]}}, {"method": "r²SCAN+D3", "program": "our DFT code", "values": {"formation energy": -1.696}, "magnetic_order": "antiferromagnetic", "vCPU_hours": 2.0, "longest_run": "Our DFT code, r²SCAN+D3 single point (16 atoms, 1,568 k-points, spin-polarised): 1.8 min on 16 vCPUs (Intel Xeon)", "notes_on_the_results": {"notes": ["Its formation energy is from fcc Pd (space group Fm-3m, ferromagnetic in r²SCAN+D3, unlike the real metal; the moments lower it by about 10 meV per atom), antiferromagnetic bcc Cr (space group Im-3m) and O₂ molecules."]}}, {"method": "r²SCAN+D4", "program": "our DFT code", "values": {"formation energy": -1.741}, "magnetic_order": "antiferromagnetic", "vCPU_hours": 1.1, "longest_run": "Our DFT code, r²SCAN+D4 single point (16 atoms, 1,568 k-points, spin-polarised): 42 s on 16 vCPUs (AMD EPYC)", "notes_on_the_results": {"notes": ["Its formation energy is from fcc Pd (space group Fm-3m, ferromagnetic in r²SCAN+D4, unlike the real metal; the moments lower it by about 10 meV per atom), antiferromagnetic bcc Cr (space group Im-3m) and O₂ molecules."]}}, {"method": "r²SCAN+rVV10", "program": "our DFT code", "values": {"formation energy": -1.728, "cohesive energy": 5.2}, "magnetic_order": "antiferromagnetic", "vCPU_hours": 1.6, "longest_run": "Our DFT code, r²SCAN+rVV10 relaxation (8 atoms, 3,136 k-points, spin-polarised, 5 steps): 56 s on 16 vCPUs (AMD EPYC)", "notes_on_the_results": {"notes": ["Its formation energy is from fcc Pd (space group Fm-3m, ferromagnetic in r²SCAN+rVV10, unlike the real metal; the moments lower it by about 10 meV per atom), antiferromagnetic bcc Cr (space group Im-3m) and O₂ molecules."]}}, {"method": "SCAN", "program": "VASP 6.6.1", "values": {"formation energy": -1.764}, "magnetic_order": "antiferromagnetic", "notes_on_the_results": {"notes": ["Its formation energy is from fcc Pd (space group Fm-3m, ferromagnetic in SCAN, unlike the real metal), antiferromagnetic bcc Cr (space group Im-3m) and O₂ molecules."]}}], "functionals with a Hubbard U": [{"method": "PBE+U", "program": "our DFT code", "is_fitted_to_such_measurements": true, "notes": ["The reference energies of O₂, F₂, Cl₂ and each metal with a U, and most values of U, were fitted to measured formation enthalpies, which may have included this crystal's."], "values": {"formation energy": -1.656}, "magnetic_order": "antiferromagnetic", "vCPU_hours": 1.3, "longest_run": "Our DFT code, PBE+U single point with band energies (16 atoms, 1,568 k-points, bands at 348 k-points, spin-polarised): 72 s on 16 vCPUs (Intel Xeon)", "notes_on_the_results": {"notes": ["Its formation energy is from fcc Pd (space group Fm-3m, ferromagnetic in PBE, unlike the real metal), Cr's fitted energy and O₂'s fitted energy."]}}, {"method": "r²SCAN+U", "program": "our DFT code", "is_fitted_to_such_measurements": true, "notes": ["The reference energies of O₂, F₂, Cl₂ and each metal with a U, and most values of U, were fitted to measured formation enthalpies, which may have included this crystal's."], "values": {"formation energy": -1.67}, "magnetic_order": "antiferromagnetic", "vCPU_hours": 2.1, "longest_run": "Our DFT code, r²SCAN+U single point (16 atoms, 1,568 k-points, spin-polarised): 93 s on 16 vCPUs (Intel Xeon)", "notes_on_the_results": {"notes": ["Its formation energy is from fcc Pd (space group Fm-3m, ferromagnetic in r²SCAN, unlike the real metal; the moments lower it by about 10 meV per atom), Cr's fitted energy and O₂'s fitted energy."]}}], "hybrid functionals": [{"method": "B3LYP", "program": "our DFT code", "values": {"formation energy": -1.767}, "magnetic_order": "antiferromagnetic, undecided", "vCPU_hours": 30, "H100_GPU_hours": 0.0027, "longest_run": "Our DFT code, B3LYP relaxation (16 atoms, 200 k-points, spin-polarised, 5 steps): 30 min on 32 vCPUs (AMD EPYC)", "notes_on_the_results": {"notes": ["Its formation energy is from fcc Pd (space group Fm-3m, ferromagnetic in the lowest state that our search found in B3LYP, unlike the real metal), antiferromagnetic bcc Cr (space group Im-3m) and O₂ molecules."]}}, {"method": "HSE06", "program": "our DFT code", "values": {"formation energy": -1.643}, "magnetic_order": "antiferromagnetic, undecided", "vCPU_hours": 19, "H100_GPU_hours": 0.0027, "longest_run": "Our DFT code, HSE06 relaxation (16 atoms, 200 k-points, spin-polarised, 5 steps): 14 min on 32 vCPUs (AMD EPYC)", "notes_on_the_results": {"notes": ["Its formation energy is from fcc Pd (space group Fm-3m, ferromagnetic in the lowest state that our search found in HSE06, unlike the real metal; the moments lower it by about 50 meV per atom), antiferromagnetic bcc Cr (space group Im-3m) and O₂ molecules."]}}, {"method": "HSE06+D3", "program": "our DFT code", "values": {"formation energy": -1.63}, "magnetic_order": "antiferromagnetic, undecided", "vCPU_hours": 26, "longest_run": "Our DFT code, HSE06+D3 relaxation (16 atoms, 200 k-points, spin-polarised, 5 steps): 22 min on 32 vCPUs (AMD EPYC)", "notes_on_the_results": {"notes": ["Its formation energy is from fcc Pd (space group Fm-3m, ferromagnetic in the lowest state that our search found in HSE06+D3, unlike the real metal; the moments lower it by about 50 meV per atom), antiferromagnetic bcc Cr (space group Im-3m) and O₂ molecules."]}}, {"method": "HSEsol", "program": "our DFT code", "values": {"formation energy": -1.707}, "magnetic_order": "antiferromagnetic, undecided", "vCPU_hours": 29, "H100_GPU_hours": 0.0027, "longest_run": "Our DFT code, HSEsol relaxation (16 atoms, 200 k-points, spin-polarised, 5 steps): 24 min on 32 vCPUs (Intel Xeon)", "notes_on_the_results": {"notes": ["Its formation energy is from fcc Pd (space group Fm-3m, ferromagnetic in the lowest state that our search found in HSEsol, unlike the real metal), antiferromagnetic bcc Cr (space group Im-3m) and O₂ molecules."]}}, {"method": "PBE0", "program": "our DFT code", "values": {"formation energy": -1.656}, "magnetic_order": "antiferromagnetic, undecided", "vCPU_hours": 26, "H100_GPU_hours": 0.0027, "longest_run": "Our DFT code, PBE0 single point (16 atoms, 200 k-points, spin-polarised): 17 min on 32 vCPUs (Intel Xeon)", "notes_on_the_results": {"notes": ["Its formation energy is from fcc Pd (space group Fm-3m, ferromagnetic in the lowest state that our search found in PBE0, unlike the real metal), antiferromagnetic bcc Cr (space group Im-3m) and O₂ molecules."]}}, {"method": "r²SCAN0", "program": "our DFT code", "values": {"formation energy": -1.833}, "magnetic_order": "antiferromagnetic, undecided", "vCPU_hours": 20, "H100_GPU_hours": 0.0027, "longest_run": "Our DFT code, r²SCAN0 relaxation (16 atoms, 200 k-points, spin-polarised, 5 steps): 16 min on 32 vCPUs (AMD EPYC)", "notes_on_the_results": {"notes": ["Its formation energy is from fcc Pd (space group Fm-3m, ferromagnetic in the lowest state that our search found in r²SCAN0, unlike the real metal), antiferromagnetic bcc Cr (space group Im-3m) and O₂ molecules."]}}, {"method": "r²SCANh", "program": "our DFT code", "values": {"formation energy": -1.754}, "magnetic_order": "antiferromagnetic, undecided", "vCPU_hours": 34, "H100_GPU_hours": 0.0027, "longest_run": "Our DFT code, r²SCANh relaxation (16 atoms, 200 k-points, spin-polarised, 5 steps): 43 min on 32 vCPUs (AMD EPYC)", "notes_on_the_results": {"notes": ["Its formation energy is from fcc Pd (space group Fm-3m, ferromagnetic in the lowest state that our search found in r²SCANh, unlike the real metal), antiferromagnetic bcc Cr (space group Im-3m) and O₂ molecules."]}}]}, "without_a_value": [{"methods": ["AM05 in VASP"], "why": "It ran, and gave no value of this that we count. Its report says: Elemental O couldn't be calculated in AM05, so there is no formation energy."}, {"methods": ["OFR2 in VASP"], "why": "Our set-up doesn't run it."}]}